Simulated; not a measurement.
{"formula": "CoPt6Cu", "space_group": "Fm-3m", "property": "magnetic moments under pressure", "method": {"name": "r²SCAN, from cells of slightly less and more volume with the shape and atoms relaxed, at 0 K", "program": "dft", "known_error": "In our tests of r²SCAN on three strongly magnetic metals, the net moment's fall with pressure was within 12% of the measured one in two of them, but three times too small in YFe₂, and in 29 crystals whose d ln m/d ln V was 1 or more, another meta-GGA found no magnetic order in half, and typically differed by a factor of two in the rest."}, "notes": ["The values leave out spin–orbit coupling.", "The remaining notes are on the crystal's structure and ground state.", "r²SCAN puts the magnetic metals Cr, Fe and Co too low in energy beside many of their compounds, so one that has been made can seem unstable, most of all where that element is among its competing phases.", "r²SCAN can give a metal moments that are too large, or that the real one lacks, and can choose the wrong order."], "caution": "The crystal's structure or ground state is in some doubt; see the notes after the results.", "values": {"log_moment_slope_with_log_volume": 0.48, "hydrostatic_bulk_modulus_GPa": 245}, "structure": {"cell": {"a": 7.733}, "sites": [["Co", "4a", 0, 0, 0], ["Pt", "24d", 0, 0.25, 0.25], ["Cu", "4b", 0.5, 0.5, 0.5]], "relaxed_in": "r²SCAN", "starting_structure": "a calculated one, made by putting other elements into a structure from the Materials Project or the Crystallography Open Database and relaxing it with the learned potential PET-OMat"}, "ground_state": {"method": "r²SCAN", "program": "dft", "energy_above_hull_meV_per_atom": 9, "magnetic_order": "ferromagnetic"}, "notes_on_the_results": {"notes": ["With 2% less and more volume (steps of 0.02 in ln V), and the shape and atoms relaxed, in the same magnetic order, the pressure changes by +5.16 and −4.63 GPa, which is a bulk modulus of 245 GPa.", "The integral of the spin density's size, which is 0.42 μB per atom, changes by −0.95% when squeezed and by +0.97% when stretched, so d ln m/d ln V is 0.48. The net moment changes by −0.031 and +0.033 μB per formula unit.", "The remaining notes are on the crystal's structure and ground state.", "The crystal lies 9 meV per atom above another structure of this formula, one from Alexandria in space group P4/mmm.", "Spin–orbit coupling takes the ground state's density of states at the Fermi level from 0.84 to 1.10 per eV per atom. So large a change may come from a sharp peak, and is then unreliable."]}, "run_times": {"this_property": ["r²SCAN relaxation in a fixed cell, 3 runs (8 atoms, 9×9×9 k-mesh, spin-polarised, 1 step): 10 to 14 s each on 16 vCPUs (AMD EPYC), summing to 34 s."]}}